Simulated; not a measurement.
{"formula": "Sr2Rh4BiSb3", "space_group": "P-4m2", "property": "magnetic ground state among collinear orders", "method": {"name": "r²SCAN", "program": "dft", "known_error": "On metals with no moment on V to Ni or in an f shell in our tests, it told rightly whether a magnet has a net moment or is an antiferromagnet in 4 of 7, gave moments to 7 of 18 that have no magnetic order, and made weak magnets' moments several times too large. Its competing phases and elements may have used any of our builds. Put on one zero, their energies agreed within 0.13 meV per atom in nine of ten, but about one magnetic run in fifty ended in another state."}, "notes": ["The moments are spins alone, and a site's is that within a sphere whose radius is about 0.4 of its atom's shortest bond.", "A label such as Rh1 counts that element's sites, in the structure's order.", "The values leave out spin–orbit coupling."], "caution": "Some of these results are doubtful; see the notes after them.", "structure": {"cell": {"a": 4.611, "c": 10.637}, "sites": [["Sr", "2g", 0, 0.5, 0.2451], ["Rh", "1a", 0, 0, 0], ["Rh", "1b", 0.5, 0.5, 0], ["Rh", "2g", 0, 0.5, 0.6306], ["Bi", "1c", 0.5, 0.5, 0.5], ["Sb", "1d", 0, 0, 0.5], ["Sb", "2g", 0, 0.5, 0.8755]], "relaxed_in": "r²SCAN", "starting_structure": "a calculated one from the Alexandria database"}, "values": {"magnetic_order": "antiferromagnetic", "kind_of_order_is_decided_in_this_method": false, "net_moment_μB_per_formula_unit": 0.0, "site_moments_μB": {"Rh1": [0.3, -0.3], "Rh2": [0.3, -0.3]}, "list_of_orders": [{"order": "the ground state's order (spins opposed in all of the Rh1–Rh1 pairs at 10.60 Å)", "energy_meV_per_magnetic_atom": -2.8}, {"order": "parallel spins", "energy_meV_per_magnetic_atom": 0}, {"order": "no moments", "energy_meV_per_magnetic_atom": 5.0}]}, "ground_state": {"method": "r²SCAN", "program": "dft", "energy_above_hull_meV_per_atom": 28}, "notes_on_the_results": {"notes": ["By their coarse meshes of k-points, the list's energies can be several meV off.", "The magnetic order is undecided, since the lowest states are too close to rank with confidence. One of them has a net moment of 0.6 μB per formula unit, and the values are for another. Spins are parallel out to 10.31 Å, and opposed in all of the Rh1–Rh1 pairs at 10.64 Å and in all of the Rh2–Rh2 pairs at 10.64 Å. The spins form alternating (001) layers, 10.6 Å apart. DFT often gives a metal weak moments that the real one lacks, so this one's may not be real.", "This is the lowest state found from 11 collinear starts. The list's distances and energies, per magnetic atom, are from rougher runs with fewer k-points, on the structure relaxed from parallel spins. With the two compared states relaxed and with the full k-points, this state lies 0.8 meV per magnetic atom below parallel spins. The atoms that count as magnetic here are half of the Rh.", "The ground state leaves out spin–orbit coupling, which is strong on Rh, and can change or remove the moments, and with them the order and any gap."]}}